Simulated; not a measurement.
{"formula": "Zn4P6N12S", "space_group": "I-43m", "property": "surface energy and band edges", "of": {"face": "(2 1 1)", "terminations": ["2 N, with N at 0.30 Å and 3 Zn at 0.72 Å beneath it as cut", "2 P, with 2 N at 0.23 Å beneath it as cut"]}, "method": {"name": "r²SCAN on a slab", "program": "dft"}, "notes": ["The cut breaks 4.9 P–N (1.63 Å), 3.7 Zn–N (2.02 Å) and 1.2 Zn–S (2.35 Å) bonds per nm², for the two new faces together.", "The slab's two sides differ, so its energy and stress are their means, and any pair of numbers is in the order of the terminations.", "The slab is bare and stoichiometric. A learned potential (PET-OMat) chose its cut.", "The remaining notes are on the crystal's structure and ground state.", "The gap in r²SCAN is typically 20 to 30% too narrow, by our tests."], "caution": "Some of these results are doubtful; see the notes after them.", "values": {"mean_surface_energy_J_per_m2": null, "ionisation_energy_eV": null, "electron_affinity_eV": null}, "structure": {"cell": {"a": 8.176}, "sites": [["Zn", "8c", 0.1658, 0.1658, 0.1658], ["P", "12d", 0.25, 0.5, 0], ["N", "24g", 0.1401, 0.1401, 0.41], ["S", "2a", 0, 0, 0]], "relaxed_in": "r²SCAN", "starting_structure": "a calculated one from the Materials Project", "slab": {"atoms": 138, "thickness_A": 20.0, "surface_cell": {"a": 7.08, "b": 11.56, "gamma": 90.0}}}, "ground_state": {"method": "r²SCAN", "program": "dft", "energy_above_hull_meV_per_atom": 0, "magnetic_order": "none"}, "notes_on_the_results": {"notes": ["As cut, the slab has an electric field inside, from a polar cut or from charge that passes between its sides, and it wasn't relaxed. Another termination of this face needn't have one. Such a field tilts a slab's levels, and makes its energy depend on its thickness. So its figures are unreliable, and none is given as a value."], "on_the_method": {"known_error": "None applies, since it gives no value."}}, "run_times": {"this_property": ["The learned potential PET-OMat, first guess at the structure, which DFT may not use (23 atoms): 8 s on 4 vCPUs (AMD EPYC).", "The learned potential PET-OMat, screening and relaxations of candidate slabs, 5 runs: from 2.1 min (at most 128 atoms, 1 face) to 8.9 min (at most 128 atoms, 6 faces) on 16 vCPUs (AMD EPYC), summing to 25 min.", "r²SCAN single point, 16 runs: from 14 s (69 atoms, 9 k-points, cell with vacuum) to 8.8 min (138 atoms, 40 k-points, cell with vacuum) on 16 vCPUs, summing to 32 min.", "r²SCAN single point, 5 runs: from 14 s (23 atoms, 54 k-points) to 72 s (46 atoms, 30 k-points) on 4 vCPUs (Intel Xeon), summing to 3.2 min.", "r²SCAN relaxation in a fixed cell, 7 runs (cell with vacuum): from 15 s (69 atoms, 4 k-points, 7 steps) to 5.5 min (138 atoms, 24 k-points, 9 steps) on 16 vCPUs, summing to 16 min.", "r²SCAN single point with band energies, 2 runs (cell with vacuum): 1.9 min (115 atoms, 9 k-points, bands at 16 k-points) and 3.1 min (138 atoms, 6 k-points, bands at 17 k-points) on 16 vCPUs (Intel Xeon).", "r²SCAN single point with band energies (23 atoms, 3×3×3 k-mesh, bands at 1 k-point): 6 s on 4 vCPUs (AMD EPYC).", "HSE06 single point with band energies (23 atoms, 3×3×3 k-mesh, bands at 4 k-points): 27 s on 16 vCPUs (Intel Xeon).", "HSE06 single point, 3 runs (cell with vacuum): from 58 s (92 atoms, 2 k-points) to 3.9 min (92 atoms, 6 k-points) on 16 vCPUs, summing to 6.2 min.", "Together these used 23 vCPU-hours.", "These runs were for 5 cuts of its faces together."]}}